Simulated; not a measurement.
{"material": "amorphous Ta₇₁Al₁₇Y₁₂ oxide", "nominal_atomic_percent": {"Al": 5.3, "O": 68.85, "Ta": 22.12, "Y": 3.74}, "how_its_cells_were_made": "The learned potential PET-MAD-S 1.6 cooled 6 melts of about 100 atoms (starting temperature 4100 to 4400 K) at 90 to 97 K/ps, with its pressure corrected to DFT's, to 45% of their starting temperature, and then to 300 K in a few ps. VASP, in r²SCAN+rVV10 without spin, then relaxed each glass's atoms and volume at 0 K. Springs kept the hot anions from pairing. So fast a quench leaves more disorder than a real glass has, and the composition may really crystallise or unmix.", "cells": 6, "density": {"method": "The volume that VASP's r²SCAN+rVV10 gave after the learned potential's quench.", "known_error": "It was 4% from the measured density (root mean square) in 45 oxide glasses and dense films.", "g_per_cm3": 6.71}, "thermal_conductivity": {"method": "Calculated by the harmonic theory of Allen and Feldman, in r²SCAN+rVV10 without spin, by our plane-wave PAW DFT code. That relaxed each cell's atoms again at its volume, to 0.003 eV/Å, and found its force constants by perturbation theory, at 500 eV and Γ. They were interpolated to 4×4×4 wavevectors, with the long-ranged forces of the Born charges. A mode's diffusivity sums its couplings to the others by the heat flux, and we gave that sum's delta function a Gaussian's standard deviation of 1.1 to 1.2 meV, which is four spacings of the lower half of the modes. The modes have Bose–Einstein statistics, and the structure is frozen at every temperature. Anharmonicity, the long free paths of sound waves, any electrons' heat and a film's interfaces are left out.", "known_error": "It usually reads low, and it failed its check on films. For about 55 bulk oxide glasses at room temperature, it gave a median 0.8 of the measured value, and 0.65 to 1.1 for eight in ten. About a quarter of those were measured as diffusivities, which we multiplied by our own heat capacities. For 19 oxide and nitride films the median was 0.8 too, but that range was 0.5 to 1.6, and it predicted the changes between one laboratory's films no better than assuming none. In–Zn and In–Ga–Zn oxides read 0.45 to 0.75, and no oxide of Hf or Zr could be checked. Other temperatures are nearly unchecked, and the cold values can be much lower still, as Si₃N₄'s was at 100 K.", "numerical_tests": "In tests on three to fourteen oxide cells each, other k-points, a higher cutoff or HSE06 moved the value at 300 K by under 2%. Twice the atoms moved Al₂O₃'s by 2%, and SiO₂'s by −1 ± 8%. VASP's force constants, with our own sum, agreed within 3% in two cells.", "cautions": ["Some of these results are doubtful; see the notes after them."], "at_300_k_w_per_m_k": 0.685, "its_standard_error_over_the_cells": 0.02, "by_cell_at_300_k_w_per_m_k": {"1": 0.657, "2": 0.679, "3": 0.67, "4": 0.639, "5": 0.734, "6": 0.734}, "thermal_diffusivity_at_300_k_mm2_per_s": 0.313, "by_temperature_w_per_m_k": {"100 K": 0.356, "150 K": 0.482, "200 K": 0.571, "250 K": 0.637, "300 K": 0.685, "400 K": 0.75, "500 K": 0.788, "600 K": 0.811}, "notes_on_the_results": {"cautions": ["In cell 4, some interpolated modes away from Γ are imaginary, and are left out."]}}, "minimum_thermal_conductivity": {"method": "Cahill and Pohl's formula, for comparison, with the speeds of sound from Voigt's averages of VASP's r²SCAN+rVV10 elastic constants. For those a learned potential proposed how the ions follow a strain.", "known_error": "For about 75 oxides and nitrides, the value at 300 K was a median 1.0 times the measured one, and 0.7 to 1.6 for eight in ten. Such cells' Young's moduli average about a fifth under the measured ones, so the speeds are probably a tenth low.", "longitudinal_and_transverse_speeds_km_per_s": [4.16, 2.26], "at_300_k_w_per_m_k": 0.78, "at_high_temperature_w_per_m_k": 0.84}, "thermodynamics": {"method": "Our harmonic sums over the same r²SCAN+rVV10 modes of our DFT code, at constant volume.", "known_error": "They weren't checked against measurements. They leave out anharmonicity, expansion, the glass transition and the configurational entropy.", "heat_capacity_j_per_g_k": {"100 K": 0.139, "150 K": 0.205, "200 K": 0.257, "250 K": 0.296, "300 K": 0.327, "400 K": 0.367, "500 K": 0.391, "600 K": 0.406}, "vibrational_entropy_at_300_k_j_per_k_and_mole_of_atoms": 19.7, "zero_point_energy_mev_per_atom": 73.3}, "vibrations": {"method": "Our sums over the same harmonic r²SCAN+rVV10 modes and Allen–Feldman diffusivities of our DFT code, with the cells pooled. A participation ratio is 1 where all atoms share a mode's energy equally.", "known_error": "They weren't checked against measurements. In four cells of various glasses, VASP's wavenumbers agreed within about 5 cm⁻¹ (root mean square). So small a cell describes the lowest band poorly, and overstates a localised mode's participation ratio.", "columns": ["per cent of the modes", "their mean diffusivity in mm²/s", "per cent of the conductivity at 300 K", "their mean participation ratio at Γ", "per cent of the infrared intensity at Γ, by the Born charges of every cell"], "by_wavenumber_per_cm": {"0 to 100": [10.3, 0.525, 23.5, 0.24, 0.7], "100 to 200": [17.1, 0.335, 24.1, 0.33, 4.0], "200 to 300": [16.5, 0.307, 19.7, 0.4, 11.4], "300 to 400": [14.1, 0.287, 14.2, 0.36, 13.2], "400 to 500": [11.0, 0.197, 6.6, 0.26, 11.5], "500 to 600": [8.1, 0.166, 3.4, 0.18, 15.2], "600 to 700": [7.6, 0.219, 3.4, 0.19, 22.5], "700 to 800": [5.9, 0.265, 2.6, 0.2, 13.4], "800 to 900": [4.5, 0.314, 1.8, 0.19, 4.6], "900 to 1000": [4.1, 0.16, 0.7, 0.12, 2.9], "1000 to 1100": [0.6, 0.04, 0.0, 0.04, 0.6]}}, "dielectric_response": {"method": "Perturbation theory in r²SCAN+rVV10 by our DFT code, on a shifted 2×2×2 mesh, with the ions' part from the harmonic modes at Γ. One soft mode can dominate that part in a cell, so these are medians over every cell.", "known_error": "These weren't themselves checked against measurements. In 356 oxide cells both constants were a median 2% above those of a method in VASP, whose static constant erred by about 25% against measured oxides. That one was 1.6 to 1.8 times too high for five of nine films with much La or Zr, and only 0.4 to 0.6 of the four highest measured constants, those of Nb₂O₅, SrTa₂O₆, LaLuO₃ and a bismuth borate.", "electronic_dielectric_constant": 3.91, "static_dielectric_constant": 15.7, "mean_born_charges_e": {"Al": 3.16, "O": -2.34, "Ta": 5.85, "Y": 4.07}}, "run_times": ["r²SCAN+rVV10 relaxation, perturbation theory with a field and Allen–Feldman sums in our DFT code, 6 runs (96 to 103 atoms): 494 to 757 s each on 16 vCPUs (AMD EPYC)."]}